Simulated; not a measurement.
{"formula": "RbBr", "space_group": "Fm-3m", "property": "band gap under pressure", "method": {"name": "r²SCAN+rVV10, from cells of slightly less and more volume with the shape and atoms relaxed, at 0 K", "program": "dft", "known_error": "In our tests of r²SCAN on nine mostly stiff crystals without moments, the gap's dE/d ln V was on average 1.0 eV from the measured one and its dE/dP 7 meV per GPa, though a soft crystal's error per GPa can be many times that."}, "notes": ["The remaining notes are on the crystal's structure and ground state.", "The gap of a halide in r²SCAN+rVV10 is typically 25 to 35% too narrow, by our tests."], "structure": {"cell": {"a": 6.847}, "sites": [["Rb", "4a", 0, 0, 0], ["Br", "4b", 0.5, 0.5, 0.5]], "relaxed_in": "r²SCAN+rVV10", "starting_structure": "a measured one from the Crystallography Open Database"}, "values": {"gap_slope_with_pressure_meV_per_GPa": 170, "gap_slope_with_log_volume_eV": -2.68, "least_direct_gap_slope_with_log_volume_eV": -2.68, "hydrostatic_bulk_modulus_GPa": 15.7}, "measured": ["The measured bulk modulus is 16 GPa, at 4.2 K (quoted by Doll and Stoll, arXiv:cond-mat/9801031, 1998).", "Crystals usually soften as they warm, so a modulus that is measured at room temperature tends to lie below the true one at 0 K.", "Measured: bulk modulus 13.8 GPa.", "Measured: bulk modulus 13 GPa (rocksalt, 293 K).", "Measured: bulk modulus 13 GPa (polycrystal, 298 K).", "Measured: pressure slope of the gap 179 meV/GPa (NaCl structure, from exciton energy shift).", "Measured: pressure slope of the gap 179 meV/GPa (NaCl structure, from shift of lowest exciton absorption peak, up to 3 kbar, UV absorption under pressure)."], "ground_state": {"method": "r²SCAN+rVV10", "program": "dft", "energy_above_hull_meV_per_atom": 0, "band_gap_eV": 4.86, "magnetic_order": "none"}, "notes_on_the_results": {"notes": ["With 2% less and more volume (steps of 0.02 in ln V), and the shape and atoms relaxed, the pressure changes by +0.33 and −0.30 GPa, which is a bulk modulus of 15.7 GPa.", "The r²SCAN+rVV10 gap changes by +54 meV when squeezed and by −53 meV when stretched, so dE/d ln V is −2.68 eV and dE/dP is 170.4 meV per GPa.", "The gap stays direct, so the least direct gap has nearly the same slope."]}, "run_times": {"this_property": ["r²SCAN+rVV10 relaxation in a fixed cell, 3 runs (2 atoms, 8×8×8 k-mesh, 1 step): 5 s each on 4 vCPUs (AMD EPYC), summing to 15 s.", "r²SCAN+rVV10 single point with band energies, 3 runs (2 atoms, 5×5×5 k-mesh, bands at 20 k-points): 3 to 5 s each on 4 vCPUs (AMD EPYC), summing to 11 s.", "Together these used 1.7 vCPU-minutes."]}}